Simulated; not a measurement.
{"formula": "MgV2O6", "space_group": "C2/m", "property": "point defect", "of": {"defect": "interstitial H"}, "method": {"name": "DD-RSH-CAM supercell at one k-point, with the atoms held where r²SCAN left them after a search in PBEsol, and corrected for its size", "program": "VASP 6.6.1, with our DFT code for the band gap and the permittivities, and pydefect 0.10.1 for the correction", "known_error": "This sort of defect wasn't checked systematically, but donors' levels deeper than 0.1 eV were 0.4 eV from measured ones on average, and anion vacancies' 0.2 eV."}, "notes": ["Charges from +1 to −1 were calculated, in a supercell of 72 atoms whose images lie 9.7 Å apart. There, at one mean-value k-point, away from Γ, VASP relaxed eleven defect structures with PBEsol, and then, with r²SCAN, the best at each charge that the defect held. A relaxation stops, often at its first step in the second functional, once it is predicted to gain under 4 meV more in the first or 8 meV in the second, and that gain is counted. One that runs out of steps may have up to 50 meV left. The size correction (after Kumagai and Oba) uses a static permittivity of 8.1 to 19.4 by axis.", "VASP then ran DD-RSH-CAM on three of the defect's structures and on the perfect cell, with the atoms held. Those are the states that were stable in r²SCAN or might become so, and the hybrid hasn't tested any other charge. The valence-band top is the perfect cell's highest level, moved by r²SCAN's step from its k-point to the true top, and the gap of 5.4 eV is DD-RSH-CAM's by our DFT code. DD-RSH-CAM's share of exact exchange falls from 100% at short range to 21% at long range, which is the inverse of the crystal's electronic permittivity, and is half way between at 0.3 Å. Where a band edge is made of d levels whose shell isn't full, DD-RSH-CAM's gap can be far too wide: by 1 to 3 eV in the monoxides from MnO to NiO (Liu et al., 2020, J. Phys.: Condens. Matter 32, 015502). In our tests it is 0.7 eV too wide in TiO₂, whose shell is empty, and in LiCoO₂, whose cobalt has no moment, it is 6.5 eV where HSE06 gives 4.2.", "Only its likeliest places were calculated, so a lower one may have been missed. Only the nearest neighbours are listed, so longer bonds may be left out.", "The remaining notes are on the crystal's structure and ground state.", "A real form can lie above another if it is made at high pressure or temperature. DFT can also misrank two forms, as r²SCAN puts rutile above anatase, and hcp Co above bcc.", "In our tests on thirteen oxides of pentavalent V, the gap in r²SCAN was from 13% narrower than the measured one to 30% wider, and more often wider."], "caution": "Some of these results are doubtful; see the notes after them.", "values": {"host_band_gap_eV": 5.38, "stable_charges": [1, 0], "transition_levels": [{"charges": "+1/0", "above_valence_band_eV": 2.3, "below_conduction_band_eV": 3.08}]}, "structure": {"cell": {"a": 9.327, "b": 3.439, "c": 6.784, "beta": 111.58}, "sites": [["Mg", "2a", 0, 0, 0], ["V", "4i", 0.1952, 0, 0.6596], ["O", "4i", 0.0416, 0, 0.7267], ["O", "4i", 0.3085, 0, 0.4364], ["O", "4i", 0.3488, 0, 0.8853]], "relaxed_in": "r²SCAN", "starting_structure": "a measured one from the Crystallography Open Database"}, "ground_state": {"method": "r²SCAN", "program": "our DFT code", "energy_above_hull_meV_per_atom": 13, "magnetic_order": "none"}, "notes_on_the_results": {"notes": ["As the Fermi level rises through the gap, the defect's charge goes from +1 to 0. (+1/0) lies 2.30 eV above the valence-band top and 3.08 eV below the conduction-band bottom. No negative state was found to be stable in the gap.", "Counting from the valence-band top, the study from r²SCAN's energies, in HSE06's gap of 4.2 eV, has (+1/0) at 2.69 eV. That puts (+1/0) 1.47 eV below HSE06's conduction-band bottom.", "At a charge of +1, it has 1 O at 0.99 Å. At a charge of 0, with one unpaired electron and 83% of the atoms' spin on one V, it has 1 O at 0.99 Å.", "At a charge of 0, DD-RSH-CAM leaves a force of 1.4 eV/Å, net of any in the perfect cell, on an atom, so that state might gain up to some tenths of an eV by relaxing.", "The remaining notes are on the crystal's structure and ground state.", "The crystal lies 13 meV per atom above another structure of this formula, one built by analogy with a form of NiV₂O₆, in space group C2/c."]}, "run_times": {"this_property": ["Our DFT code, r²SCAN DFPT permittivity and Born charges with their ground state (9 atoms, 108 k-points, 108-point k-mesh for the density and further k-points of its own for the field's response): 5 s on 16 vCPUs (AMD EPYC).", "Our DFT code, RPA@r²SCAN dielectric matrix at one q-point with its ground state (9 atoms, 9 k-points, 908 empty bands, 150 eV screening cutoff): 9 s on 16 vCPUs (AMD EPYC).", "Our DFT code, DD-RSH-CAM single point (9 atoms, 108 k-points): 33 s on 16 vCPUs (AMD EPYC).", "Our DFT code, DD-RSH-CAM's screened stand-in single point with band energies (9 atoms, 108 k-points, bands at 6 k-points): 65 s on 16 vCPUs (AMD EPYC).", "Our DFT code, r²SCAN single point (9 atoms, 108 k-points): 7 s on 4 vCPUs (AMD EPYC).", "Our DFT code, HSE06 single point with band energies (9 atoms, 108 k-points, bands at 6 k-points): 45 s on 16 vCPUs (AMD EPYC).", "Our DFT code, r²SCAN single point with band energies (9 atoms, 240 k-points, bands at 4 k-points): 8 s on 4 vCPUs (AMD EPYC).", "Our DFT code, r²SCAN DFPT Γ-point phonons, permittivity and Born charges with their ground state (9 atoms, 108 k-points, 108-point k-mesh for the density and further k-points of its own for the field's response): 13 s on 16 vCPUs (AMD EPYC).", "pydefect, finite-size charge corrections, 13 runs: 2 to 3 s each on 4 vCPUs, summing to 30 s.", "Its runs, timed or not, include those on the perfect crystal, and the semilocal search for the defect's structures."]}}